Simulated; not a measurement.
{"material": "amorphous Al₉₁Si₉ oxide", "nominal_atomic_percent": {"Al": 35.76, "O": 60.71, "Si": 3.54}, "how_its_cells_were_made": "The learned potential PET-MAD-S 1.6 cooled 6 melts of about 100 atoms (starting temperature 3100 to 3400 K) at 69 to 75 K/ps, with its pressure corrected to DFT's, to 45% of their starting temperature, and then to 300 K in a few ps. VASP, in r²SCAN+rVV10 without spin, then relaxed each glass's atoms and volume at 0 K. Springs kept the hot anions from pairing. So fast a quench leaves more disorder than a real glass has, and the composition may really crystallise or unmix.", "cells": 6, "density": {"method": "The volume that VASP's r²SCAN+rVV10 gave after the learned potential's quench.", "known_error": "It was 4% from the measured density (root mean square) in 45 oxide glasses and dense films.", "g_per_cm3": 3.17}, "thermal_conductivity": {"method": "Calculated by the harmonic theory of Allen and Feldman, in r²SCAN+rVV10 without spin, by our plane-wave PAW DFT code. That relaxed each cell's atoms again at its volume, to 0.003 eV/Å, and found its force constants by perturbation theory, at 500 eV and Γ. They were interpolated to 4×4×4 wavevectors, with the long-ranged forces of the Born charges. A mode's diffusivity sums its couplings to the others by the heat flux, and we gave that sum's delta function a Gaussian's standard deviation of 1.5 to 1.6 meV, which is four spacings of the lower half of the modes. The modes have Bose–Einstein statistics, and the structure is frozen at every temperature. Anharmonicity, the long free paths of sound waves, any electrons' heat and a film's interfaces are left out.", "known_error": "It usually reads low, and it failed its check on films. For about 55 bulk oxide glasses at room temperature, it gave a median 0.8 of the measured value, and 0.65 to 1.1 for eight in ten. About a quarter of those were measured as diffusivities, which we multiplied by our own heat capacities. For 19 oxide and nitride films the median was 0.8 too, but that range was 0.5 to 1.6, and it predicted the changes between one laboratory's films no better than assuming none. In–Zn and In–Ga–Zn oxides read 0.45 to 0.75, and no oxide of Hf or Zr could be checked. Other temperatures are nearly unchecked, and the cold values can be much lower still, as Si₃N₄'s was at 100 K.", "numerical_tests": "In tests on three to fourteen oxide cells each, other k-points, a higher cutoff or HSE06 moved the value at 300 K by under 2%. Twice the atoms moved Al₂O₃'s by 2%, and SiO₂'s by −1 ± 8%. VASP's force constants, with our own sum, agreed within 3% in two cells.", "cautions": ["Some of these results are doubtful; see the notes after them."], "at_300_k_w_per_m_k": 1.52, "its_standard_error_over_the_cells": 0.03, "by_cell_at_300_k_w_per_m_k": {"1": 1.46, "2": 1.59, "3": 1.56, "4": 1.61, "5": 1.45, "6": 1.46}, "thermal_diffusivity_at_300_k_mm2_per_s": 0.617, "by_temperature_w_per_m_k": {"100 K": 0.561, "150 K": 0.906, "200 K": 1.17, "250 K": 1.38, "300 K": 1.52, "400 K": 1.71, "500 K": 1.82, "600 K": 1.89}, "notes_on_the_results": {"cautions": ["In cells 4, 5 and 6, halving or doubling the Gaussian changes the value at 100 K by 11 to 13%."]}}, "minimum_thermal_conductivity": {"method": "Cahill and Pohl's formula, for comparison, with the speeds of sound from Voigt's averages of VASP's r²SCAN+rVV10 elastic constants. For those a learned potential proposed how the ions follow a strain.", "known_error": "For about 75 oxides and nitrides, the value at 300 K was a median 1.0 times the measured one, and 0.7 to 1.6 for eight in ten. Such cells' Young's moduli average about a fifth under the measured ones, so the speeds are probably a tenth low.", "longitudinal_and_transverse_speeds_km_per_s": [8.04, 4.45], "at_300_k_w_per_m_k": 1.4, "at_high_temperature_w_per_m_k": 1.9}, "thermodynamics": {"method": "Our harmonic sums over the same r²SCAN+rVV10 modes of our DFT code, at constant volume.", "known_error": "They weren't checked against measurements. They leave out anharmonicity, expansion, the glass transition and the configurational entropy.", "heat_capacity_j_per_g_k": {"100 K": 0.218, "150 K": 0.391, "200 K": 0.546, "250 K": 0.675, "300 K": 0.778, "400 K": 0.922, "500 K": 1.01, "600 K": 1.07}, "vibrational_entropy_at_300_k_j_per_k_and_mole_of_atoms": 12.9, "zero_point_energy_mev_per_atom": 92.8}, "vibrations": {"method": "Our sums over the same harmonic r²SCAN+rVV10 modes and Allen–Feldman diffusivities of our DFT code, with the cells pooled. A participation ratio is 1 where all atoms share a mode's energy equally.", "known_error": "They weren't checked against measurements. In four cells of various glasses, VASP's wavenumbers agreed within about 5 cm⁻¹ (root mean square). So small a cell describes the lowest band poorly, and overstates a localised mode's participation ratio.", "columns": ["per cent of the modes", "their mean diffusivity in mm²/s", "per cent of the conductivity at 300 K", "their mean participation ratio at Γ", "per cent of the infrared intensity at Γ, by the Born charges of every cell"], "by_wavenumber_per_cm": {"0 to 100": [2.1, 1.488, 8.0, 0.35, 0.5], "100 to 200": [10.1, 0.791, 19.4, 0.5, 2.2], "200 to 300": [14.2, 0.709, 22.8, 0.51, 4.4], "300 to 400": [14.7, 0.655, 19.6, 0.5, 9.3], "400 to 500": [12.3, 0.586, 12.7, 0.49, 11.5], "500 to 600": [11.5, 0.474, 8.1, 0.45, 14.4], "600 to 700": [10.9, 0.353, 4.7, 0.39, 18.2], "700 to 800": [9.9, 0.28, 2.7, 0.31, 18.6], "800 to 900": [7.0, 0.271, 1.4, 0.23, 10.7], "900 to 1000": [4.8, 0.215, 0.6, 0.13, 5.3], "1000 to 1100": [1.7, 0.139, 0.1, 0.05, 3.1], "1100 to 1200": [0.8, 0.105, 0.0, 0.03, 1.9]}}, "dielectric_response": {"method": "Perturbation theory in r²SCAN+rVV10 by our DFT code, on a shifted 2×2×2 mesh, with the ions' part from the harmonic modes at Γ. One soft mode can dominate that part in a cell, so these are medians over every cell.", "known_error": "These weren't themselves checked against measurements. In 356 oxide cells both constants were a median 2% above those of a method in VASP, whose static constant erred by about 25% against measured oxides. That one was 1.6 to 1.8 times too high for five of nine films with much La or Zr, and only 0.4 to 0.6 of the four highest measured constants, those of Nb₂O₅, SrTa₂O₆, LaLuO₃ and a bismuth borate.", "electronic_dielectric_constant": 2.8, "static_dielectric_constant": 9.07, "mean_born_charges_e": {"Al": 2.79, "O": -1.83, "Si": 3.18}}, "run_times": ["r²SCAN+rVV10 relaxation, perturbation theory with a field and Allen–Feldman sums in our DFT code, 6 runs (99 to 102 atoms): 314 to 355 s each on 16 vCPUs (AMD EPYC)."]}